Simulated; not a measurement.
{"property": "binding of a point defect to a dislocation", "host": "AlN", "host_structure": "wurtzite", "dislocation": "threading edge (a-type) dislocation", "burgers_vector": "1/3⟨11-20⟩, 3.11 Å long", "line": "[0001]", "glide_plane": "{1-100}", "form": "4 ring (rings as seen along the line)", "defect": "interstitial Na", "series": ["Interstitials at the threading edge (a-type) dislocation (4 ring) in AlN, by defect", "Interstitial Na at the dislocations of AlN, by dislocation"], "definition": "The defect's energy in the perfect crystal less that at its best place found at the core, each over the same cell without it, so that a positive value means attraction. The defect is defined by the atoms added and removed, and may take any shape. The main value has the Fermi level at the middle of each method's own gap, and on each side the charge that HSE06 makes stable there, among those found. The cores' own bands keep their filling.", "cell": "A periodic cell of 680 atoms, 10.0 Å long along the line, has two straight dislocations of opposite sign. Each lies 18 Å from the nearest other, and the cell was strained to cancel its mean stress, except along the line. One dislocation takes the defect.", "method": "Plane-wave PAW DFT in our DFT code, at 0 K, with no vibrations or spin–orbit coupling. Every run has a cutoff of 330 eV (the middle of its fade, and below the program's default for many elements) and Gaussian smearing of 0.01 eV. r²SCAN relaxed the structures, at its own lattice. The values in HSE06 and a dielectric-dependent r²SCAN hybrid (23.6% exact exchange, which is 1/ε∞ in r²SCAN) are single points on those. Each supercell's energy follows our DFT code's search for lower electronic states, magnetic ones included. The reference is a perfect supercell of 672 atoms with the same length along the line. Forces are under 0.02 eV/Å, at the k-point (¼, ¼, ¼). Charged cells have Kumagai and Oba's correction, with r²SCAN's static permittivity (a mean of 8.2), and the two cells are aligned by the potential at the atoms farthest from the cores. A charge counts only where our own test finds its carriers bound to the defect, and not spread through the cell or along a core. A carrier that only a hybrid's own relaxation would trap is missed.", "search": "At the core the learned potential PET-MAD made 96 relaxations, from unlike hollows and other places and from random leaps. At each charge of the main search another learned potential relaxed 76 starts. In 288 more in all, the interstitial had changed places with a near atom. DFT relaxed 31 structures: the lowest of those, and at other charges its own lowest and some with a bond opened. The perfect crystal was searched likewise, with 13 in DFT.", "known_errors": "This kind of calculation missed its small check against measurements. In Si, r²SCAN binds neutral O 44% and neutral B 90% more strongly than measured, and neutral Au 53% more weakly, though measurements average over sites. A weaker check of sites, mostly against images of nitride alloys, passed with 9 of 10: in eight cases in GaN, AlN and diamond (four from one experiment) r²SCAN puts the solute on the observed side of the core, as its size alone would, and in GaN it picks the dislocation that gathers more Al, but not the one that gathers more Mg. Binding energies in other hosts, and the charge levels, are unchecked. In 15 repeats, a cell with 1.8 times the atoms changed r²SCAN's binding by 0.025 eV (3%) on average, and by up to 0.08 eV (20%) for a charged dopant in GaAs. In 5, a longer line changed it by 0.016 eV (1%) on average. In 29 random cases, two searches from different seeds, one twice as wide and neither with exchanges of atoms, gave main values within 0.05 eV in 25. For a vacancy and an interstitial in SiC they differed by 0.6 and 0.7 eV (19 and 66%). In 6 cases the energy at some charge differed by over 0.1 eV, so the other charges and the levels are less sure. On 67 bindings in 14 semiconductors, r²SCAN in VASP differed by 0.024 eV (2%) on average, and at most by 0.18 eV (43%), for Cu in InP. That leaves out five in which VASP ended in another spin state, and those in which it gave no value. In 58 tests of r²SCAN, PBEsol and RPBE on small cells, these settings gave forces within 0.5% of those at 600 eV with the default cores.", "doubts": ["Some of these results are doubtful; see the notes after them."], "charge": {"at_the_core": 1, "in_the_perfect_crystal": 1}, "binding_energy_eV": {"r²SCAN": 3.45, "HSE06": 3.46, "dielectric-dependent r²SCAN hybrid": 3.52}, "agreement": "All find attraction. They span 0.07 eV, or 2% of their mean size.", "by_charge": {"+3": {"r²SCAN at the core": "not calculated", "r²SCAN in the perfect crystal": "leaves holes in a band"}, "+2": {"r²SCAN at the core": "changes the other dislocation's bonds, probably by passing carriers to it", "r²SCAN in the perfect crystal": "5 N + 5 Al at 2.08–2.50 Å, 1.0 μB, and metastable, as freeing carriers to a band gains 0.34 eV"}, "+1": {"r²SCAN at the core": "6 N + 4 Al at 2.25–2.78 Å, 0.0 μB", "r²SCAN in the perfect crystal": "6 N + 6 Al at 2.10–2.52 Å, 0.0 μB", "binding_eV": {"r²SCAN": 3.45, "HSE06": 3.46}}, "0": {"r²SCAN at the core": "3 N + 1 Al at 2.12–2.51 Å, 1.0 μB", "r²SCAN in the perfect crystal": "5 N + 5 Al at 2.12–2.47 Å, 1.0 μB, and metastable, as freeing carriers to a band gains 0.13 eV"}, "−1": {"r²SCAN at the core": "4 N at 2.27–2.72 Å, 0.0 μB", "r²SCAN in the perfect crystal": "5 N + 5 Al at 2.17–2.48 Å, 0.0 μB", "binding_eV": {"r²SCAN": 8.38, "HSE06": 8.33}}, "−2": {"r²SCAN at the core": "4 N at 2.27–2.74 Å, 1.0 μB", "r²SCAN in the perfect crystal": "not calculated"}, "−3": {"r²SCAN at the core": "4 N at 2.28–2.76 Å, 0.0 μB, but not stable while the clean core is neutral, so the core itself may hold these carriers", "r²SCAN in the perfect crystal": "leaves electrons in a band"}}, "charge_levels": {"about": "Transitions between the charges that count, in eV above the perfect crystal's valence edge, so with no shallow, hydrogen-like ones. HSE06 has only the charges that r²SCAN makes stable, or nearly so, in or near its gap, at the core or in the crystal. The core's are given only within the window in which the clean core stays neutral, as judged by the clean array's bands and by opening a bond to trap two carriers, with like trials of one. Here it's narrowed by a deeper trap, which separate runs found by relaxing a guest's charged form without the guest.", "r²SCAN": {"crystal's_gap": 4.91, "in_the_perfect_crystal": {"+1/−1": 4.78}, "window": [0.56, 3.09], "at_the_core": {"+1/−1": 2.32, "−1/−2": 2.9}, "binding_eV_with_the_Fermi_level_at_the_window's_ends": [3.45, 5.19]}, "HSE06": {"crystal's_gap": 5.59, "in_the_perfect_crystal": {"+2/+1": 0.14, "+1/−1": 5.3}, "window": [0.63, 3.72], "at_the_core": {"+1/−1": 2.87, "−1/−2": 3.54}, "binding_eV_with_the_Fermi_level_at_the_window's_ends": [3.46, 5.34]}}, "by_place": {"about": "r²SCAN's binding at each unlike place that it relaxed, with the charge +1 there and in the perfect crystal. It leaves out 1 where the defect didn't hold that charge or the other dislocation changed, which may be lower.", "columns": ["x from the core's middle (Å)", "y", "the clean site's volume (% over the crystal's)", "nearest atoms", "binding (eV)"], "rows": [[-0.4, 1.8, 10.4, "6 N + 4 Al at 2.25–2.78 Å", 3.45], [-1.3, 0.4, 8.7, "3 N + 1 Al at 2.16–2.62 Å", 3.44], [0.3, 1.6, 10.1, "6 N + 4 Al at 2.25–2.78 Å", 3.27], [1.7, 1.3, 9.0, "4 N at 2.24–2.66 Å", 2.08]]}, "structures_in_r²SCAN": {"about": "Of the main states. Atoms are given in Å from the guest, with z along the line, and at the core y normal to {1-100}. The crystal's nearest neighbours are 1.89 Å apart. An interstitial's clean site is the six nearest atoms of the clean cell. A Löwdin charge depends on its basis, and suits only a comparison of the two places.", "clean_core": {"period_ang": 4.98, "in_4.98_ang_of_line": {"rings_of_3_4_5_or_7_atoms": {"4": 2}, "atoms_without_their_four_usual_neighbours": {"Al bonded to 5 N": 1, "N bonded to 5 Al": 1}}, "shortest_and_longest_bonds_ang": {"Al–N": [1.82, 2.23]}, "least_and_greatest_bond_angle_deg": [71, 149]}, "at_the_core": {"ang_from_the_core's_middle": 1.9, "side": "away from the extra half-plane (stretched)", "clean_site's_Voronoi_volume_percent_over_the_crystal's": 10.4, "electron's_potential_energy_at_the_clean_site_over_the_far_atoms'_eV": -0.61, "nearest_atoms": "6 N + 4 Al at 2.25–2.78 Å", "host_atoms_that_moved_over_0.3_bonds": 4, "Lowdin_charge_e": 0.85, "moment_added_to_the_cell_muB": 0.0, "charge_correction_eV": 0.06, "atoms": ["Na 0.00 0.00 0.00", "N 0.99 -1.77 0.98", "N -1.85 -0.14 -1.46", "N -1.47 1.54 1.03", "Al -1.59 1.62 -0.94", "Al 1.10 -1.97 -0.96", "N 0.31 2.16 -1.42", "N 2.02 1.32 1.03", "Al 2.12 1.35 -0.92", "N 2.28 -0.51 -1.45", "Al -2.10 -0.03 1.82", "Al 0.33 2.26 1.66", "Al 2.34 -0.52 1.63", "N -0.63 -3.01 -1.47"]}, "in_the_perfect_crystal": {"nearest_atoms": "6 N + 6 Al at 2.10–2.52 Å", "host_atoms_that_moved_over_0.3_bonds": 0, "Lowdin_charge_e": 0.89, "moment_added_to_the_cell_muB": 0.0, "charge_correction_eV": 0.07, "atoms": ["Na 0.00 0.00 0.00", "N 0.00 -1.83 1.03", "N -1.58 0.91 1.03", "N 1.58 0.91 1.03", "Al -1.71 0.99 -0.97", "Al 0.00 -1.98 -0.97", "Al 1.72 0.99 -0.97", "N 1.54 -0.89 -1.44", "N 0.00 1.78 -1.44", "N -1.54 -0.89 -1.44", "Al 1.62 -0.93 1.69", "Al -1.62 -0.93 1.69", "Al 0.00 1.87 1.69"]}}, "notes_on_the_results": {"doubts": ["With the guest taken out again, the dislocation relaxed up to 0.23 eV below the clean cell in r²SCAN. In every method such a fall is taken off the binding of each state whose core has changed in that way, which for the main one is 0.23 eV in r²SCAN, 0.29 eV in HSE06 and 0.58 eV in the dielectric-dependent r²SCAN hybrid. A state that is only about halfway there is unsure by the whole fall, and a level includes any difference between its two charges' falls.", "Atoms over two bonds from the defect moved by up to 0.6 Å, so the core has shifted or been rebuilt, and the value holds for one defect in each 10 Å of line."]}, "run_times": ["r²SCAN relaxation of the host alone in the dipole's cell, with a search for lower electronic states, in our DFT code (680 atoms): 462 s on 16 vCPUs (AMD EPYC).", "a search of a defect's sites and shapes, with the learned potential PET-MAD, 2 runs (672 to 680 atoms): 356 to 400 s each on 16 vCPUs (Intel Xeon).", "r²SCAN relaxation of the defect in the dipole's cell, with a search for lower electronic states, in our DFT code, 31 runs (681 atoms): 23 to 96 s each on one H100.", "relaxations with a learned potential, and not DFT, 21 runs (673 to 681 atoms): 9 to 75 s each on one shared H100.", "r²SCAN relaxation of the host after the guest has left, in the dipole's cell, with a search for lower electronic states, in our DFT code, 8 runs (680 atoms): 22 to 34 s each on one H100.", "HSE06 single point of the defect in the dipole's cell, with a search for lower electronic states, in our DFT code, 5 runs (681 atoms): 39 to 41 s each on one H100.", "HSE06 single point of the host alone in the dipole's cell, with a search for lower electronic states, in our DFT code (680 atoms): 38 s on one H200.", "HSE06 single point of the host after the guest has left, in the dipole's cell, with a search for lower electronic states, in our DFT code (680 atoms): 39 s on one H100.", "r²SCAN relaxation of carriers that the clean core traps, in the dipole's cell, with a search for lower electronic states, in our DFT code, 4 runs (680 atoms): 784 to 5,592 s each on 16 vCPUs (AMD EPYC, Intel Xeon).", "r²SCAN relaxation of the host after the guest has left, in the dipole's cell, with a search for lower electronic states, in our DFT code (680 atoms): 2,333 s on 16 vCPUs (Intel Xeon).", "HSE06 single point of carriers that the clean core traps, in the dipole's cell, with a search for lower electronic states, in our DFT code (680 atoms): 1,411 s on 32 vCPUs (Intel Xeon).", "HSE06 single point of the host after the guest has left, in the dipole's cell, with a search for lower electronic states, in our DFT code (680 atoms): 1,830 s on 32 vCPUs (Intel Xeon).", "dielectric-dependent r²SCAN hybrid single point of the defect in the dipole's cell, with a search for lower electronic states, in our DFT code (681 atoms): 55 s on one H100.", "dielectric-dependent r²SCAN hybrid single point of the host alone in the dipole's cell, with a search for lower electronic states, in our DFT code (680 atoms): 60 s on one H200.", "dielectric-dependent r²SCAN hybrid single point of the host after the guest has left, in the dipole's cell, with a search for lower electronic states, in our DFT code (680 atoms): 54 s on one H100.", "r²SCAN relaxation of the host alone in the perfect supercell, with a search for lower electronic states, in our DFT code (672 atoms): 371 s on 16 vCPUs (AMD EPYC).", "r²SCAN relaxation of the defect in the perfect supercell, with a search for lower electronic states, in our DFT code, 13 runs (673 atoms): 23 to 114 s each on one H100.", "HSE06 single point of the defect in the perfect supercell, with a search for lower electronic states, in our DFT code, 3 runs (673 atoms): 40 to 51 s each on one H100.", "HSE06 single point of the host alone in the perfect supercell, with a search for lower electronic states, in our DFT code (672 atoms): 45 s on one H200.", "dielectric-dependent r²SCAN hybrid single point of the defect in the perfect supercell, with a search for lower electronic states, in our DFT code (673 atoms): 54 s on one H100.", "dielectric-dependent r²SCAN hybrid single point of the host alone in the perfect supercell, with a search for lower electronic states, in our DFT code (672 atoms): 54 s on one H200."]}